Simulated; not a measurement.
{"formula": "Zr3CoGa5", "space_group": "P-62m", "property": "relaxed structure and formation energy", "method": {"name": "r²SCAN", "program": "dft", "known_error": "On alloys and other crystals with few anions or none in our tests, it missed measured formation enthalpies by 0.05 eV per atom and volumes by 1.5% on average. Its competing phases and elements may have used any of our builds. Put on one zero, their energies agreed within 0.13 meV per atom in nine of ten, but about one magnetic run in fifty ended in another state."}, "notes": ["A learned potential took the relaxation's first steps, and DFT finished it. No distortion of lower symmetry was looked for, except any that an order of spins or orbitals brings, so the crystal may be unstable against one.", "The hull is built from a list of measured and predicted phases of these elements, in the same method. Most of those were relaxed by a learned potential and then loosely by DFT, which in a few left the potential's cell as it was.", "In our tests the cohesive energies of 22 transition metals missed by 0.4 eV per atom on average, and a compound carries its elements' errors in proportion.", "The states at the Fermi level are averaged over about 0.1 eV.", "A label such as Ga1 counts that element's sites, in the structure's order.", "The formation energy is relative to ω-Zr (lower in r²SCAN than its usual form), ferromagnetic fcc Co (lower in r²SCAN than its usual form) and α-Ga.", "Our list of phases has no other structure of this formula, so none was compared.", "r²SCAN puts the magnetic metals Cr, Fe and Co too low in energy beside many of their compounds, so one that has been made can seem unstable, most of all where that element is among its competing phases. In our tests, the formation energies of CoSb, Co₂P, Zr₂Co, HfCo₂, FeGe, FeSi and Cr₃Si lay about 0.1 to 0.2 eV per atom above measured ones, but those of Pt's alloys with Cr or Fe (CrPt₃, FePt, FePt₃ and Fe₃Pt) lay about as far below."], "values": {"formation_energy_eV_per_atom": -0.618, "energy_above_hull_meV_per_atom": 0, "cohesive_energy_eV_per_atom": 4.62, "band_gap_eV": 0.0, "states_at_fermi_level_per_eV_per_atom": 0.36, "unenhanced_sommerfeld_coefficient_mJ_per_K2_per_mol_of_atoms": 0.86, "density_g_per_cm3": 7.56, "volume_Å3_per_atom": 16.62, "magnetic_order": "none", "dimensions_of_bonding": 3, "is_polar": false, "nearest_neighbours_Å": {"Co–Ga": 2.54, "Ga–Ga": 2.57, "Zr–Co": 2.62}, "neighbours": {"Zr": "1 Co at 2.62 Å, 10 Ga (4 at 2.83, 4 at 3.02 and 2 at 3.11 Å) and 4 Zr at 3.51 Å", "Co": "6 Ga at 2.54 Å and 3 Zr at 2.62 Å", "Ga1": "3 Ga at 2.57 Å and 6 Zr at 2.83 Å", "Ga2": "2 Co at 2.54 Å, 4 Ga (2 at 2.57 and 2 at 2.74 Å) and 6 Zr (4 at 3.02 and 2 at 3.11 Å)"}, "shortest_distances_of_other_pairs_Å": {"Co–Co": 3.96}, "lowest_mixture_of_other_formulas": [{"formula": "Zr3Ga5", "space_group": "Cmcm", "share_of_atoms": 0.667, "formation_energy_eV_per_atom": -0.673, "structure_is_from": "the Materials Project"}, {"formula": "ZrCoGa2", "space_group": "I4mm", "share_of_atoms": 0.222, "formation_energy_eV_per_atom": -0.514, "structure_is_from": "the Materials Project"}, {"formula": "Co2ZrGa", "space_group": "Fm-3m", "share_of_atoms": 0.111, "formation_energy_eV_per_atom": -0.434, "structure_is_from": "the Materials Project"}], "energy_above_that_mixture_meV_per_atom": -7}, "structure": {"cell": {"a": 6.604, "c": 3.961}, "sites": [["Zr", "3f", 0.3964, 0, 0], ["Co", "1a", 0, 0, 0], ["Ga", "2d", "1/3", "2/3", 0.5], ["Ga", "3g", 0.76, 0, 0.5]], "relaxed_in": "r²SCAN", "before_relaxation": {"source": "a guess, made by putting other elements into another crystal's structure, and relaxing or resizing it with learned potentials", "space_group": "P-62m", "cell": {"a": 6.652, "c": 3.922}, "sites": [["Zr", "3f", 0.3905, 0, 0], ["Co", "1a", 0, 0, 0], ["Ga", "2d", "1/3", "2/3", 0.5], ["Ga", "3g", 0.7597, 0, 0.5]]}}, "notes_on_the_results": {"notes": ["The relaxed crystal is itself among the listed phases, one built by analogy with a form of Lu₃CoGa₅.", "No lower state came from starting with parallel or opposed spins."]}, "run_times": {"relaxation_and_ground_state": ["The learned potential PET-OMat, first guess at the structure, which DFT may not use (9 atoms): 11 s on 4 vCPUs (AMD EPYC).", "r²SCAN single point, 10 runs: from 8 s (9 atoms, 243 k-points, light settings) to 50 s (18 atoms, 135 k-points, spin-polarised, light settings) on 4 vCPUs (AMD EPYC), summing to 2.9 min.", "r²SCAN single point, 2 runs (18 atoms, spin-polarised, light settings): 18 s (162 k-points) and 32 s (180 k-points) on 16 vCPUs (AMD EPYC).", "r²SCAN relaxation (9 atoms, 360 k-points, 5 steps): 24 s on 4 vCPUs (AMD EPYC).", "r²SCAN single point with band energies (9 atoms, 360 k-points, bands at 144 k-points): 32 s on 4 vCPUs (AMD EPYC).", "Together these used 29 vCPU-minutes."]}}